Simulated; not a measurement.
{"formula": "Mg5Al(OH)13·4H2O", "space_group": "P1", "property": "orbital make-up of the electronic states", "method": {"name": "r²SCAN+rVV10, with Löwdin's projections of the states", "program": "our DFT code", "known_error": "In our tests on 61 crystals, our DFT code and VASP agreed within 0.05 eV on a centre and 1 point on a share nine times in ten, but another choice of orbitals often changes a share by 10 to 60% of itself, and typically moves a centre by 0.1 eV, or by 0.3 for an early metal's d and 0.7 for a metal's p."}, "notes": ["Our DFT code projects the states on free atoms' orbitals, made orthogonal by Löwdin's method, and our own script averages over energy, so counts and shares are approximate.", "A shell's centre is the mean energy of the middle 80% of its filled states, over all its element's atoms, and its marks are the means around their 10% and 90% points. Its count includes its share of the bonds, so a formally empty shell has one too.", "What a shell has below the lowest energy that is counted, as in the 2s bands of N, O and F, is left out, so its count can be short.", "Energies are from the valence-band top, and states are counted down to −12 eV. A shell may have gaps between its marks, so its centre is a mean and needn't be a level. Weight in a distant band can pull a mark far out, and the centre too.", "The shares of the highest filled and the lowest empty state are means over any states that are degenerate with them. Those within 0.3 eV can differ, since a flatter band nearby can outweigh that state.", "The remaining notes are on the crystal's structure and ground state.", "The gap in r²SCAN+rVV10 is typically 20 to 30% too narrow, by our tests."], "caution": "Some of these results are doubtful; see the notes after them.", "structure": {"cell": {"a": 3.05, "b": 7.621, "c": 16.033, "alpha": 91.52, "beta": 90.14, "gamma": 100.63}, "sites": [["Mg", "1a", 0, 0, 0], ["Mg", "1a", 0.0122, 0.0109, 0.6684], ["Mg", "1a", 0.4958, 0.979, 0.5], ["Mg", "1a", 0.5078, 0.0105, 0.8367], ["Mg", "1a", 0.9915, 0.9742, 0.3324], ["Al", "1a", 0.4912, 0.9839, 0.1657], ["O", "1a", 0.0578, 0.1119, 0.218], ["O", "1a", 0.0633, 0.1258, 0.5516], ["O", "1a", 0.1021, 0.5173, 0.7815], ["O", "1a", 0.071, 0.1492, 0.8962], ["O", "1a", 0.4552, 0.4773, 0.2465], ["O", "1a", 0.4324, 0.8496, 0.2632], ["O", "1a", 0.4398, 0.8627, 0.6135], ["O", "1a", 0.4377, 0.8663, 0.9464], ["O", "1a", 0.5108, 0.459, 0.6267], ["O", "1a", 0.5314, 0.5014, 0.9396], ["O", "1a", 0.5532, 0.1235, 0.0718], ["O", "1a", 0.5561, 0.1136, 0.3855], ["O", "1a", 0.5936, 0.169, 0.7208], ["O", "1a", 0.7184, 0.4986, 0.0966], ["O", "1a", 0.9282, 0.8588, 0.1167], ["O", "1a", 0.9278, 0.8356, 0.4393], ["O", "1a", 0.9468, 0.8805, 0.7777], ["H", "1a", 0.148, 0.2529, 0.5488], ["H", "1a", 0.1485, 0.2409, 0.2248], ["H", "1a", 0.1999, 0.2731, 0.9067], ["H", "1a", 0.2872, 0.5174, 0.732], ["H", "1a", 0.3141, 0.5253, 0.8272], ["H", "1a", 0.4137, 0.7211, 0.2568], ["H", "1a", 0.4237, 0.7396, 0.6261], ["H", "1a", 0.439, 0.74, 0.9417], ["H", "1a", 0.5291, 0.3428, 0.6526], ["H", "1a", 0.5651, 0.4864, 0.1852], ["H", "1a", 0.5904, 0.5006, 0.0022], ["H", "1a", 0.5954, 0.2531, 0.0803], ["H", "1a", 0.6071, 0.2409, 0.3911], ["H", "1a", 0.7291, 0.4715, 0.276], ["H", "1a", 0.7479, 0.273, 0.7518], ["H", "1a", 0.8181, 0.5081, 0.614], ["H", "1a", 0.82, 0.4943, 0.9164], ["H", "1a", 0.853, 0.7268, 0.1093], ["H", "1a", 0.8668, 0.7084, 0.4431], ["H", "1a", 0.9489, 0.7542, 0.778], ["H", "1a", 1.0291, 0.4871, 0.0957]], "relaxed_in": "r²SCAN+rVV10", "starting_structure": "a calculated one from the Alexandria database"}, "values": {"filled_shells": {"Al 3p": {"electrons_per_atom": 0.7, "centre_eV": -4.87, "lower_mark_eV": -7.6, "upper_mark_eV": -2.8}, "O 2p": {"electrons_per_atom": 5.2, "centre_eV": -3.05, "lower_mark_eV": -6.8, "upper_mark_eV": -0.8}, "H 1s": {"electrons_per_atom": 0.3, "centre_eV": -6.33, "lower_mark_eV": -8.1, "upper_mark_eV": -4.1}}, "shares_within_0.3_eV_of_the_valence_band_top_percent": {"O 2p": 98, "the rest": 2}, "shares_within_0.3_eV_of_the_conduction_band_bottom_percent": {"H 1s": 48, "O 2p": 9, "the rest": 43}, "shares_of_the_highest_filled_state_percent": {"O 2p": 99, "the rest": 1}, "shares_of_the_lowest_empty_state_percent": {"H 1s": 48, "O 2p": 6, "the rest": 45}}, "ground_state": {"method": "r²SCAN+rVV10", "program": "our DFT code", "energy_above_hull_meV_per_atom": 24, "magnetic_order": "none"}, "notes_on_the_results": {"notes": ["The rest of the states lies in shells that aren't named, such as most elements' outer s, or in no orbital, as between the atoms. At the conduction-band bottom it is so large that the named shells are a poor description. Most metals' empty p shells aren't projected on, so their neighbours' counts and shares take in part of that weight."]}, "run_times": {"this_property": ["Our DFT code, r²SCAN+rVV10 single point with density of states (44 atoms, 108 k-points, 608-point k-mesh for the density of states): 5.4 min on 16 vCPUs (Intel Xeon)."]}}